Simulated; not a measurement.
{"material": "amorphous LaTaO₄ on Si", "family": "amorphous insulators on silicon, germanium and other cubic channels", "design": {"channel": "Si", "host": "La", "guest": "Ta", "share": 0.5, "nitrogen": 0}, "what": "one periodic stack of amorphous LaTaO₄ and Si(001), with two interfaces", "formula": "La17Ta17O84Si88", "method": "A stack is periodic, with two abrupt interfaces on Si(001), and has no native oxide, interlayer, hydrogen or fixed charge. The insulator has just enough extra anions to take the electrons of the faces' cut bonds. The insulator was melted and quenched between the faces by the learned potential PET-MAD, with every mass set to 25 u, under restraints that keep the channel whole, its back bonds free of anions, the anions apart and the film unpolarised. Then r²SCAN relaxed it for up to about eight steps at one k-point, with the channel's inner planes held, and lined up the two sides by the potentials at their atoms. The insulator's edges are medians over 6 cells of the glass alone, which PET-MAD quenched and r²SCAN relaxed. They are from PBE0 with 1/ε∞ of exact exchange, in one snapshot of PET-MAD's zero-point and 300 K vibrations. The channel's edges are HSE06's at r²SCAN's lattice, with the valence edge raised as spin–orbit coupling raises r²SCAN's. The code is our DFT code, but for the channel's lattice and spin–orbit shift and the glass's ε∞, which are VASP's.", "check_against_measurements": {"summary": "This method failed its check, against internal photoemission from one group on 12 channels and photoemission from seven groups on silicon. Between channels, a change in the insulator's conduction edge over the channel's valence edge was 0.68 eV off (root mean square), where 0.5 was allowed and predicting no change gives 0.70. A change of insulator was 0.69 eV off for electrons, against 0.64, and 0.87 for holes, against 0.92. Without silica, both were about twice as far off as predicting no change. Against internal photoemission, the conduction edges of insulators other than silica lay 0.5 eV too low on silicon, on average, and 0.5 eV too high on germanium. Barriers for holes were 0.7 eV too high on average, and Al₂O₃'s and HfO₂'s on silicon 0.9 to 2.3 eV too high. Nine of the alloy channels weren't compared, SiGe among them. The channel's gap, which the barrier for electrons subtracts, is unchecked, as are the density, the permittivity and the bonds.", "properties": {}}, "caveats": ["The potential feels no long-range field, and it sets where the ions near the interface end up, and so the interface's dipole. Melting eight pairs again in r²SCAN moved their mean barriers by up to 0.7 eV, and the standard errors leave that out.", "A stack has a gap if r²SCAN gives it over 0.3 eV at its one k-point. The others are averaged in, and the mean is unsound if they are the majority.", "By our own rule, a cell is partly crystallised if its cations' strongest Bragg peak is over half a perfect crystal's. Glassy ones have 0.15 to 0.4 of it, and some lie between.", "The hybrid's gaps of these glasses can miss those of real films by about 2 eV either way. Silica's is 9.9 eV against a measured 8.9 (Afanas'ev and Stesmans, 2000)."], "against_photoemission": "This very pair wasn't compared. In the check's AlLaO₃ on Si, the insulator's conduction edge over the channel's valence edge is within 0.1 eV of one group's measured value, and the barrier for holes is 0.36 eV above what follows from that group's gap of the insulator. In the check's LaLuO₃ on Si, the insulator's conduction edge over the channel's valence edge is 0.12 eV below one group's measured value, and the barrier for holes is 0.21 eV above what follows from that group's gap of the insulator. In the check's LaScO₃ on Si, the insulator's conduction edge over the channel's valence edge is 0.18 eV below one group's measured value, and the barrier for holes is within 0.1 eV of what follows from that group's gap of the insulator. In the check's Ta₂O₅ on Si, the barrier for holes is 0.53 eV above one group's measured value. This design may miss by another amount.", "this_stack": {"electron_barrier_ev": 1.371, "hole_barrier_ev": 3.311, "r2scan_gap_at_one_k_point_ev": 1.076}, "mean_of_all_stacks": {"electron_barrier_ev": 1.59, "hole_barrier_ev": 3.091, "percent_with_a_gap": 90.0}, "partly_crystallised": false, "strongest_bragg_peak_of_the_cations": 0.274, "mean_atom_of_the_channel_faces": {"bonds_to_insulator_anions": 2.0, "bonds_to_insulator_cations": 0.0, "bonds_along_the_face": 0.0, "share_with_under_four_bonds": 0.0}, "largest_force_left_ev_angstrom": 0.388, "quench_ps": 13.8, "structure_from_learned_potential": {"lattice_angstrom": [[10.88, 0.0, 0.0], [0.0, 10.88, 0.0], [0.0, 0.0, 31.128]], "sites_fractional": [["Si", 0.0273, 0.0288, 0.438], ["Si", 0.2327, 0.2364, 0.4327], ["Si", 0.0107, 0.5235, 0.4395], ["Si", 0.2094, 0.7418, 0.4438], ["Si", 0.5133, 0.9993, 0.4267], ["Si", 0.7003, 0.2162, 0.442], ["Si", 0.5116, 0.5311, 0.4414], ["Si", 0.7319, 0.729, 0.4362], ["Si", 0.1187, 0.3806, 0.3945], ["Si", 0.3716, 0.1231, 0.3902], ["Si", 0.1195, 0.8787, 0.3937], ["Si", 0.3658, 0.6358, 0.399], ["Si", 0.6115, 0.3741, 0.3982], ["Si", 0.8685, 0.1303, 0.399], ["Si", 0.6338, 0.8675, 0.3882], ["Si", 0.8739, 0.6232, 0.3927], ["Si", 0.9947, 0.2518, 0.3516], ["Si", 0.2479, 0.9958, 0.3486], ["Si", 0.997, 0.7508, 0.3497], ["Si", 0.2508, 0.5033, 0.3519], ["Si", 0.4983, 0.2516, 0.3495], ["Si", 0.757, 0.003, 0.3498], ["Si", 0.4945, 0.747, 0.3498], ["Si", 0.7462, 0.4934, 0.3516], ["Si", 0.125, 0.125, 0.3058], ["Si", 0.375, 0.375, 0.3058], ["Si", 0.125, 0.625, 0.3058], ["Si", 0.375, 0.875, 0.3058], ["Si", 0.625, 0.125, 0.3058], ["Si", 0.875, 0.375, 0.3058], ["Si", 0.625, 0.625, 0.3058], ["Si", 0.875, 0.875, 0.3058], ["Si", 0.0, 0.0, 0.2621], ["Si", 0.25, 0.25, 0.2621], ["Si", 0.0, 0.5, 0.2621], ["Si", 0.25, 0.75, 0.2621], ["Si", 0.5, 0.0, 0.2621], ["Si", 0.75, 0.25, 0.2621], ["Si", 0.5, 0.5, 0.2621], ["Si", 0.75, 0.75, 0.2621], ["Si", 0.125, 0.375, 0.2184], ["Si", 0.375, 0.125, 0.2184], ["Si", 0.125, 0.875, 0.2184], ["Si", 0.375, 0.625, 0.2184], ["Si", 0.625, 0.375, 0.2184], ["Si", 0.875, 0.125, 0.2184], ["Si", 0.625, 0.875, 0.2184], ["Si", 0.875, 0.625, 0.2184], ["Si", 0.0, 0.25, 0.1748], ["Si", 0.25, 0.0, 0.1748], ["Si", 0.0, 0.75, 0.1748], ["Si", 0.25, 0.5, 0.1748], ["Si", 0.5, 0.25, 0.1748], ["Si", 0.75, 0.0, 0.1748], ["Si", 0.5, 0.75, 0.1748], ["Si", 0.75, 0.5, 0.1748], ["Si", 0.125, 0.125, 0.1311], ["Si", 0.375, 0.375, 0.1311], ["Si", 0.125, 0.625, 0.1311], ["Si", 0.375, 0.875, 0.1311], ["Si", 0.625, 0.125, 0.1311], ["Si", 0.875, 0.375, 0.1311], ["Si", 0.625, 0.625, 0.1311], ["Si", 0.875, 0.875, 0.1311], ["Si", 0.0052, 0.9974, 0.0856], ["Si", 0.2515, 0.2441, 0.0886], ["Si", 0.0058, 0.498, 0.0894], ["Si", 0.2522, 0.7443, 0.0867], ["Si", 0.5081, 0.9952, 0.0868], ["Si", 0.7531, 0.244, 0.0869], ["Si", 0.5041, 0.4997, 0.0868], ["Si", 0.7455, 0.7531, 0.0868], ["Si", 0.1269, 0.3696, 0.0461], ["Si", 0.3784, 0.118, 0.0462], ["Si", 0.1279, 0.8641, 0.0416], ["Si", 0.3811, 0.6246, 0.0417], ["Si", 0.6261, 0.3672, 0.0442], ["Si", 0.8793, 0.1222, 0.041], ["Si", 0.6286, 0.8761, 0.0375], ["Si", 0.8794, 0.6252, 0.0492], ["Si", 0.984, 0.2722, 0.9999], ["Si", 0.2761, 0.9743, 0.0028], ["Si", 0.978, 0.7555, 0.9999], ["Si", 0.2765, 0.468, 0.0044], ["Si", 0.4808, 0.2586, 0.0021], ["Si", 0.7814, 0.9816, 0.9942], ["Si", 0.4802, 0.7685, 0.9944], ["Si", 0.7736, 0.484, 0.0084], ["La", 0.5455, 0.8914, 0.7224], ["Ta", 0.9202, 0.2612, 0.709], ["O", 0.7605, 0.0325, 0.9461], ["Ta", 0.6547, 0.2713, 0.5501], ["O", 0.54, 0.4913, 0.7317], ["O", 0.4519, 0.5746, 0.6377], ["O", 0.5355, 0.8349, 0.6423], ["O", 0.6334, 0.0423, 0.765], ["O", 0.3046, 0.9971, 0.5333], ["O", 0.1296, 0.0389, 0.7576], ["O", 0.7632, 0.1453, 0.57], ["O", 0.463, 0.5064, 0.4891], ["O", 0.4167, 0.2432, 0.7568], ["O", 0.6293, 0.6246, 0.4489], ["O", 0.5128, 0.6292, 0.8697], ["O", 0.2788, 0.0185, 0.8833], ["La", 0.4069, 0.8397, 0.8742], ["O", 0.2719, 0.4598, 0.7361], ["O", 0.7175, 0.7272, 0.7477], ["O", 0.744, 0.4588, 0.799], ["La", 0.899, 0.8506, 0.8987], ["O", 0.4653, 0.4085, 0.8173], ["O", 0.2187, 0.3838, 0.5895], ["O", 0.5571, 0.8411, 0.8103], ["Ta", 0.1725, 0.123, 0.9112], ["O", 0.3985, 0.3566, 0.6695], ["O", 0.2951, 0.2927, 0.4747], ["O", 0.3669, 0.9744, 0.7572], ["O", 0.6669, 0.6847, 0.5703], ["O", 0.9208, 0.2771, 0.8428], ["Ta", 0.0835, 0.5176, 0.724], ["O", 0.7861, 0.6786, 0.651], ["Ta", 0.1543, 0.6597, 0.8368], ["O", 0.0413, 0.2528, 0.9525], ["O", 0.0396, 0.3703, 0.6687], ["La", 0.2754, 0.2141, 0.5397], ["O", 0.7222, 0.5665, 0.9692], ["O", 0.9693, 0.8417, 0.7278], ["O", 0.1124, 0.6296, 0.4534], ["O", 0.7539, 0.6922, 0.8869], ["O", 0.8698, 0.1809, 0.7582], ["La", 0.5846, 0.6139, 0.7974], ["O", 0.0267, 0.0584, 0.8874], ["O", 0.7777, 0.9133, 0.5979], ["O", 0.2197, 0.507, 0.9584], ["O", 0.5329, 0.0929, 0.6837], ["O", 0.7457, 0.8936, 0.6829], ["O", 0.2045, 0.0559, 0.9671], ["La", 0.3317, 0.7602, 0.6303], ["O", 0.3291, 0.1283, 0.6105], ["Ta", 0.8663, 0.4336, 0.8407], ["O", 0.2712, 0.1518, 0.6906], ["O", 0.5269, 0.7098, 0.9483], ["O", 0.0823, 0.0583, 0.5612], ["O", 0.0026, 0.6893, 0.9538], ["Ta", 0.1123, 0.4645, 0.6247], ["O", 0.1896, 0.5693, 0.667], ["O", 0.5282, 0.1927, 0.9594], ["Ta", 0.8377, 0.7558, 0.7068], ["Ta", 0.6488, 0.9917, 0.8243], ["Ta", 0.4131, 0.5249, 0.6947], ["O", 0.9929, 0.9718, 0.4846], ["O", 0.5658, 0.993, 0.8781], ["Ta", 0.6859, 0.7828, 0.6186], ["O", 0.234, 0.6495, 0.8891], ["O", 0.5784, 0.232, 0.6154], ["O", 0.4079, 0.739, 0.5543], ["O", 0.7211, 0.255, 0.4923], ["O", 0.7017, 0.4301, 0.5606], ["O", 0.7641, 0.2957, 0.6929], ["O", 0.2339, 0.4813, 0.8269], ["O", 0.8821, 0.3888, 0.9881], ["O", 0.3843, 0.6921, 0.7129], ["O", 0.6118, 0.0932, 0.4513], ["La", 0.9884, 0.0898, 0.8126], ["O", 0.1098, 0.6236, 0.7698], ["La", 0.6673, 0.1996, 0.908], ["O", 0.0425, 0.7874, 0.8468], ["O", 0.004, 0.5353, 0.8529], ["La", 0.4978, 0.5345, 0.5582], ["La", 0.0302, 0.4834, 0.93], ["O", 0.5647, 0.4311, 0.9155], ["Ta", 0.4244, 0.8824, 0.5205], ["O", 0.1733, 0.8499, 0.5899], ["La", 0.189, 0.8269, 0.7438], ["Ta", 0.1113, 0.9019, 0.5365], ["Ta", 0.3175, 0.376, 0.7888], ["La", 0.36, 0.456, 0.8956], ["O", 0.2153, 0.2342, 0.7955], ["O", 0.4862, 0.2921, 0.5425], ["O", 0.9505, 0.1311, 0.671], ["Ta", 0.6375, 0.5917, 0.915], ["O", 0.7826, 0.7764, 0.4823], ["O", 0.2274, 0.28, 0.8957], ["O", 0.2223, 0.8103, 0.4915], ["O", 0.1328, 0.1319, 0.4504], ["O", 0.3807, 0.3666, 0.9888], ["O", 0.0024, 0.5438, 0.5915], ["La", 0.6345, 0.2645, 0.7649], ["Ta", 0.4368, 0.1994, 0.6498], ["O", 0.658, 0.175, 0.8333], ["O", 0.7912, 0.4439, 0.8935], ["La", 0.737, 0.0942, 0.6427], ["O", 0.9487, 0.6031, 0.7046], ["O", 0.233, 0.8902, 0.676], ["Ta", 0.2837, 0.1199, 0.7489], ["O", 0.3747, 0.8743, 0.9803], ["O", 0.4486, 0.9016, 0.4603], ["O", 0.8141, 0.9578, 0.8371], ["O", 0.0091, 0.3821, 0.7497], ["O", 0.8824, 0.8679, 0.9846], ["La", 0.1374, 0.0363, 0.6376], ["O", 0.9398, 0.4867, 0.4831], ["La", 0.864, 0.6076, 0.5356], ["O", 0.5692, 0.9465, 0.5387], ["O", 0.282, 0.7573, 0.8134], ["O", 0.9683, 0.809, 0.5438], ["La", 0.7948, 0.9602, 0.5231]]}, "structure_after_r2scan": {"lattice_angstrom": [[10.88, 0.0, 0.0], [0.0, 10.88, 0.0], [0.0, 0.0, 31.128]], "sites_fractional": [["Si", 0.0265, 0.0341, 0.4364], ["Si", 0.2347, 0.2386, 0.4311], ["Si", 0.0129, 0.5261, 0.4377], ["Si", 0.2087, 0.746, 0.442], ["Si", 0.5149, 0.0013, 0.4244], ["Si", 0.7003, 0.2193, 0.4408], ["Si", 0.5121, 0.5364, 0.4411], ["Si", 0.7336, 0.7332, 0.4354], ["Si", 0.1207, 0.3828, 0.3936], ["Si", 0.3716, 0.1244, 0.3894], ["Si", 0.1173, 0.8819, 0.3929], ["Si", 0.3661, 0.6396, 0.3989], ["Si", 0.6104, 0.3775, 0.3985], ["Si", 0.8679, 0.1345, 0.3983], ["Si", 0.6359, 0.8696, 0.387], ["Si", 0.8745, 0.626, 0.3923], ["Si", 0.9965, 0.2534, 0.3509], ["Si", 0.2482, 0.9964, 0.3481], ["Si", 0.9977, 0.7515, 0.349], ["Si", 0.2523, 0.5055, 0.3513], ["Si", 0.4996, 0.2526, 0.3492], ["Si", 0.7584, 0.0052, 0.349], ["Si", 0.4955, 0.7478, 0.3494], ["Si", 0.7465, 0.4947, 0.3514], ["Si", 0.125, 0.125, 0.3058], ["Si", 0.375, 0.375, 0.3058], ["Si", 0.125, 0.625, 0.3058], ["Si", 0.375, 0.875, 0.3058], ["Si", 0.625, 0.125, 0.3058], ["Si", 0.875, 0.375, 0.3058], ["Si", 0.625, 0.625, 0.3058], ["Si", 0.875, 0.875, 0.3058], ["Si", 0.0, 0.0, 0.2621], ["Si", 0.25, 0.25, 0.2621], ["Si", 0.0, 0.5, 0.2621], ["Si", 0.25, 0.75, 0.2621], ["Si", 0.5, 0.0, 0.2621], ["Si", 0.75, 0.25, 0.2621], ["Si", 0.5, 0.5, 0.2621], ["Si", 0.75, 0.75, 0.2621], ["Si", 0.125, 0.375, 0.2184], ["Si", 0.375, 0.125, 0.2184], ["Si", 0.125, 0.875, 0.2184], ["Si", 0.375, 0.625, 0.2184], ["Si", 0.625, 0.375, 0.2184], ["Si", 0.875, 0.125, 0.2184], ["Si", 0.625, 0.875, 0.2184], ["Si", 0.875, 0.625, 0.2184], ["Si", 0.0, 0.25, 0.1748], ["Si", 0.25, 0.0, 0.1748], ["Si", 0.0, 0.75, 0.1748], ["Si", 0.25, 0.5, 0.1748], ["Si", 0.5, 0.25, 0.1748], ["Si", 0.75, 0.0, 0.1748], ["Si", 0.5, 0.75, 0.1748], ["Si", 0.75, 0.5, 0.1748], ["Si", 0.125, 0.125, 0.1311], ["Si", 0.375, 0.375, 0.1311], ["Si", 0.125, 0.625, 0.1311], ["Si", 0.375, 0.875, 0.1311], ["Si", 0.625, 0.125, 0.1311], ["Si", 0.875, 0.375, 0.1311], ["Si", 0.625, 0.625, 0.1311], ["Si", 0.875, 0.875, 0.1311], ["Si", 0.0041, 0.9971, 0.0861], ["Si", 0.2512, 0.2448, 0.0877], ["Si", 0.0064, 0.4971, 0.0891], ["Si", 0.2505, 0.7457, 0.0867], ["Si", 0.5047, 0.9985, 0.0867], ["Si", 0.7513, 0.2463, 0.0872], ["Si", 0.5021, 0.5016, 0.0868], ["Si", 0.7452, 0.7531, 0.087], ["Si", 0.1268, 0.3699, 0.0442], ["Si", 0.3771, 0.1206, 0.0442], ["Si", 0.1258, 0.8659, 0.0415], ["Si", 0.3765, 0.6242, 0.0413], ["Si", 0.6247, 0.3706, 0.0443], ["Si", 0.8762, 0.1213, 0.0423], ["Si", 0.6257, 0.8784, 0.0387], ["Si", 0.8779, 0.6232, 0.0493], ["Si", 0.98, 0.2681, 0.0005], ["Si", 0.2698, 0.9787, 0.0013], ["Si", 0.9769, 0.7528, 0.0007], ["Si", 0.2773, 0.4668, 0.0015], ["Si", 0.4849, 0.2608, 0.0008], ["Si", 0.7789, 0.9802, 0.9954], ["Si", 0.474, 0.7753, 0.9972], ["Si", 0.7732, 0.4841, 0.0073], ["La", 0.5512, 0.8909, 0.7254], ["Ta", 0.9183, 0.2719, 0.71], ["O", 0.7626, 0.0277, 0.9464], ["Ta", 0.6599, 0.2783, 0.5498], ["O", 0.4855, 0.5061, 0.7411], ["O", 0.4572, 0.5935, 0.6356], ["O", 0.5493, 0.8437, 0.6441], ["O", 0.6318, 0.0393, 0.7701], ["O", 0.3101, 0.007, 0.5303], ["O", 0.1423, 0.0579, 0.7597], ["O", 0.7678, 0.151, 0.5701], ["O", 0.4642, 0.5173, 0.4894], ["O", 0.4433, 0.2523, 0.7494], ["O", 0.6317, 0.628, 0.4476], ["O", 0.4954, 0.6343, 0.8725], ["O", 0.261, 0.0272, 0.8795], ["La", 0.3857, 0.8424, 0.8771], ["O", 0.2522, 0.4705, 0.7279], ["O", 0.73, 0.7213, 0.7503], ["O", 0.7634, 0.4386, 0.8017], ["La", 0.8986, 0.8502, 0.903], ["O", 0.497, 0.3972, 0.8188], ["O", 0.1933, 0.3622, 0.5928], ["O", 0.5562, 0.8307, 0.8084], ["Ta", 0.1524, 0.125, 0.9091], ["O", 0.4127, 0.3733, 0.6665], ["O", 0.2976, 0.2968, 0.4729], ["O", 0.3729, 0.9879, 0.7531], ["O", 0.6824, 0.692, 0.5728], ["O", 0.9691, 0.2468, 0.8287], ["Ta", 0.0794, 0.5247, 0.7284], ["O", 0.7916, 0.6869, 0.6584], ["Ta", 0.1538, 0.6631, 0.8371], ["O", 0.0282, 0.2412, 0.9522], ["O", 0.035, 0.3958, 0.6754], ["La", 0.2817, 0.223, 0.5384], ["O", 0.7313, 0.5627, 0.9653], ["O", 0.9654, 0.8633, 0.7449], ["O", 0.1139, 0.6325, 0.4524], ["O", 0.7398, 0.658, 0.8791], ["O", 0.8744, 0.1708, 0.7549], ["La", 0.6202, 0.6133, 0.8095], ["O", 0.0094, 0.0446, 0.8865], ["O", 0.789, 0.9188, 0.601], ["O", 0.2227, 0.5031, 0.9549], ["O", 0.5411, 0.0944, 0.6816], ["O", 0.7603, 0.9056, 0.6886], ["O", 0.1983, 0.0526, 0.9635], ["La", 0.338, 0.7838, 0.6289], ["O", 0.3441, 0.1351, 0.61], ["Ta", 0.9074, 0.3998, 0.8334], ["O", 0.2755, 0.1716, 0.6891], ["O", 0.5276, 0.7197, 0.9516], ["O", 0.0888, 0.0708, 0.5581], ["O", 0.9999, 0.69, 0.9537], ["Ta", 0.1085, 0.4707, 0.6257], ["O", 0.2144, 0.5778, 0.6566], ["O", 0.5418, 0.2009, 0.9584], ["Ta", 0.8506, 0.7722, 0.7133], ["Ta", 0.6418, 0.9789, 0.8288], ["Ta", 0.3899, 0.5425, 0.6891], ["O", 0.9924, 0.979, 0.4836], ["O", 0.5465, 0.98, 0.8784], ["Ta", 0.6996, 0.7867, 0.6223], ["O", 0.2377, 0.6473, 0.8884], ["O", 0.5861, 0.2422, 0.615], ["O", 0.4154, 0.7494, 0.553], ["O", 0.7212, 0.2543, 0.4918], ["O", 0.7115, 0.4373, 0.5579], ["O", 0.7617, 0.3045, 0.6958], ["O", 0.2795, 0.5101, 0.8183], ["O", 0.8772, 0.3829, 0.9879], ["O", 0.373, 0.7138, 0.7072], ["O", 0.6108, 0.0969, 0.4489], ["La", 0.973, 0.0424, 0.8064], ["O", 0.1078, 0.6325, 0.7732], ["La", 0.696, 0.216, 0.9117], ["O", 0.0301, 0.7752, 0.8517], ["O", 0.0321, 0.5141, 0.8503], ["La", 0.5114, 0.5473, 0.558], ["La", 0.0272, 0.4765, 0.9292], ["O", 0.574, 0.4354, 0.9119], ["Ta", 0.4304, 0.8918, 0.5186], ["O", 0.1798, 0.864, 0.5874], ["La", 0.1949, 0.8414, 0.7424], ["Ta", 0.1162, 0.912, 0.5342], ["Ta", 0.365, 0.4043, 0.7798], ["La", 0.3561, 0.4482, 0.89], ["O", 0.2485, 0.2718, 0.7882], ["O", 0.4919, 0.3055, 0.5429], ["O", 0.9539, 0.154, 0.6674], ["Ta", 0.6217, 0.5994, 0.9172], ["O", 0.7831, 0.7811, 0.4819], ["O", 0.2049, 0.2852, 0.8946], ["O", 0.2227, 0.8176, 0.4895], ["O", 0.1343, 0.1347, 0.4485], ["O", 0.384, 0.3673, 0.9863], ["O", 0.0034, 0.5515, 0.5911], ["La", 0.6493, 0.2558, 0.772], ["Ta", 0.4461, 0.2089, 0.6506], ["O", 0.6794, 0.1595, 0.8397], ["O", 0.8445, 0.3884, 0.8886], ["La", 0.7411, 0.102, 0.6431], ["O", 0.9868, 0.6458, 0.701], ["O", 0.2159, 0.9061, 0.6735], ["Ta", 0.2945, 0.1403, 0.7475], ["O", 0.3693, 0.8773, 0.9798], ["O", 0.4526, 0.9022, 0.4584], ["O", 0.8012, 0.9248, 0.8397], ["O", 0.9798, 0.4074, 0.7551], ["O", 0.8787, 0.8646, 0.9864], ["La", 0.1421, 0.0604, 0.6339], ["O", 0.9425, 0.4881, 0.4815], ["La", 0.8735, 0.6139, 0.5334], ["O", 0.5741, 0.959, 0.5366], ["O", 0.2631, 0.7851, 0.8157], ["O", 0.9741, 0.8175, 0.5427], ["La", 0.7994, 0.9646, 0.5247]]}, "definitions": "The barrier for holes is the channel's valence edge less the insulator's, and that for electrons is the insulator's conduction edge less the channel's. By our own rule, the glass's valence edge passes over one filled level for every 20 anions, which in oxides usually puts it 0.2 to 0.7 eV under the highest, and with nitrogen can put it further. Its conduction edge passes over up to as many empty levels that are spread over fewer than ten atoms.", "run_times": ["r²SCAN and HSE06 on the channel's crystal in our DFT code (8 atoms): 26 s on 16 vCPUs (Intel Xeon).", "melt, quench and vibrations of the glass with PET-MAD, 6 runs (96 atoms): 707 to 2,110 s each on 4 vCPUs (AMD EPYC, Intel Xeon).", "r²SCAN relaxation of the glass in our DFT code, 6 runs (96 atoms): 249 to 568 s each on 16 vCPUs (AMD EPYC).", "levels of the glass in our DFT code, once with HSE06 and twice with dielectric-dependent PBE0, 6 runs (96 atoms): 239 to 573 s each on 16 vCPUs (AMD EPYC, Intel Xeon).", "melt and quench of the insulator on the channel with PET-MAD, 10 runs (206 atoms): 487 to 2,419 s each on 16 vCPUs (AMD EPYC, Intel Xeon).", "r²SCAN relaxation of the stack in our DFT code, 10 runs (206 atoms): 146 to 783 s each on 16 vCPUs (AMD EPYC, Intel Xeon)."]}